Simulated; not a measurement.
{"formula": "Sr2ZnSbN", "space_group": "P2_1/m", "property": "band gap", "method": {"name": "HSE06, without phonons or spin–orbit coupling, but for the values that name the coupling", "program": "dft", "known_error": "In our tests on 150 semiconductors to which it gave 1 to 4 eV, HSE06 missed the measured gap by 0.3 eV on average, and was up to about 1 eV too narrow in ionic ones."}, "notes": ["HSE06's band edges were sought on its k-mesh, at points where the ground state's bands lie at or near their edges, and where its own levels pointed to a narrower gap. So a place that symmetry doesn't fix is usually taken from those bands, and is only rough.", "The change that spin–orbit coupling makes to the gap is from HSE06 made self-consistent with it.", "Coordinates of k are in the reciprocal axes of the conventional cell."], "values": {"band_gap_eV": 1.02, "gap_type": "indirect", "valence_top_at": "Γ", "conduction_bottom_at": "near k = (0.32, 0.5, −0.24)", "least_direct_gap_eV": 1.51, "least_direct_gap_at": "Γ", "band_gap_with_spin_orbit_eV": 1.0, "least_direct_gap_with_spin_orbit_eV": 1.48}, "structure": {"cell": {"a": 7.07, "b": 4.183, "c": 8.773, "beta": 108.41}, "sites": [["Sr", "2e", 0.1887, 0.25, 0.3686], ["Sr", "2e", 0.1959, 0.25, 0.9686], ["Zn", "2e", 0.5505, 0.25, 0.7585], ["Sb", "2e", 0.6801, 0.25, 0.3012], ["N", "2e", 0.8326, 0.25, 0.8318]], "relaxed_in": "r²SCAN+rVV10", "starting_structure": "a calculated one from the Alexandria database"}, "ground_state": {"method": "r²SCAN+rVV10", "program": "dft", "energy_above_hull_meV_per_atom": 0, "band_gap_eV": 0.66, "band_gap_with_spin_orbit_eV": 0.64, "magnetic_order": "none"}, "run_times": {"this_property": ["HSE06 single point with band energies, 2 runs (10 atoms, bands at 1 k-point): 39 s (18 k-points) and 85 s (72 k-points) on 16 vCPUs.", "HSE06+SOC single point with band energies (10 atoms, 18 k-points, bands at 1 k-point): 3.1 min on 16 vCPUs (Intel Xeon).", "Together these used 83 vCPU-minutes."]}}